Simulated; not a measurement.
{"formula": "Cu2MoS4", "space_group": "I-42m", "property": "band gap under pressure", "method": {"name": "r²SCAN+rVV10, from cells of slightly less and more volume with the shape and atoms relaxed, at 0 K", "program": "dft", "known_error": "In our tests of r²SCAN on nine mostly stiff crystals without moments, the gap's dE/d ln V was on average 1.0 eV from the measured one and its dE/dP 7 meV per GPa, though a soft crystal's error per GPa can be many times that."}, "notes": ["Its molecules, chains or layers are only weakly bound to one another, so the modulus, and any slope per GPa, is rough.", "The remaining notes are on the crystal's structure and ground state.", "r²SCAN+rVV10 puts Cu's and Ag's filled d levels too high, so such a compound's gap is typically 0.6 to 1.1 eV too narrow, and can close."], "structure": {"cell": {"a": 5.367, "c": 10.085}, "sites": [["Cu", "4c", 0, 0.5, 0], ["Mo", "2a", 0, 0, 0], ["S", "8i", 0.24, 0.24, 0.1277]], "relaxed_in": "r²SCAN+rVV10", "starting_structure": "a calculated one, made by putting other elements into a structure from the Materials Project or the Crystallography Open Database and relaxing it with the learned potential PET-OMat"}, "values": {"gap_slope_with_pressure_meV_per_GPa": -78.5, "gap_slope_with_log_volume_eV": 1.98, "least_direct_gap_slope_with_log_volume_eV": 1.42, "hydrostatic_bulk_modulus_GPa": 25.3}, "ground_state": {"method": "r²SCAN+rVV10", "program": "dft", "energy_above_hull_meV_per_atom": 69, "band_gap_eV": 1.21, "magnetic_order": "none"}, "notes_on_the_results": {"notes": ["With 2% less and more volume (steps of 0.02 in ln V), and the shape and atoms relaxed, the pressure changes by +0.56 and −0.45 GPa, which is a bulk modulus of 25.3 GPa. Each 1% of volume changes a by 0.11% and c by 0.79%.", "The r²SCAN+rVV10 gap changes by −42 meV when squeezed and by +38 meV when stretched, so dE/d ln V is 1.98 eV and dE/dP is −78.5 meV per GPa.", "The least direct gap changes by −28 meV when squeezed and by +28 meV when stretched, so its dE/d ln V is 1.42 eV and its dE/dP is −56.1 meV per GPa."]}, "run_times": {"this_property": ["r²SCAN+rVV10 relaxation in a fixed cell, 5 runs (7 atoms, 245 k-points): from 19 s (1 step) to 45 s (3 steps) on 4 vCPUs (Intel Xeon), summing to 2.2 min.", "r²SCAN+rVV10 single point with band energies, 3 runs (7 atoms, 75 k-points, bands at 42 k-points): 14 to 15 s each on 4 vCPUs (Intel Xeon), summing to 44 s.", "Together these used 12 vCPU-minutes."]}}